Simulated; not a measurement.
{"formula": "Sc2RuAl3", "space_group": "R-3m", "property": "orbital make-up of the electronic states", "method": {"name": "r²SCAN, with Löwdin's projections of the states", "program": "our DFT code", "known_error": "In our tests on 61 crystals, our DFT code and VASP agreed within 0.05 eV on a centre and 1 point on a share nine times in ten, but another choice of orbitals often changes a share by 10 to 60% of itself, and typically moves a centre by 0.1 eV, or by 0.3 for an early metal's d and 0.7 for a metal's p."}, "notes": ["Our DFT code projects the states on free atoms' orbitals, made orthogonal by Löwdin's method, and our own script averages over energy, so counts and shares are approximate.", "A shell's centre is the mean energy of the middle 80% of its filled states, over all its element's atoms, and its marks are the means around their 10% and 90% points. Its count includes its share of the bonds, so a formally empty shell has one too.", "Energies are from the Fermi level, and states are counted down to −12 eV, or −17 for Sc 3d and Al 3p. A shell may have gaps between its marks, so its centre is a mean and needn't be a level. Weight in a distant band can pull a mark far out, and the centre too.", "Densities of states are of both spins, and are converged to about 5%, except beside narrow peaks and in dips. Those at the Fermi level are averaged over about 0.1 eV, so beside a steep edge they take in its tail.", "The rest of the states lies in shells that aren't named, such as most elements' outer s, or in no orbital, as between the atoms. Most metals' empty p shells aren't projected on, so their neighbours' counts and shares take in part of that weight.", "The d shell of Sc is wide enough to take in part of the neighbours' states, so its weight in the filled states and at the Fermi level can be too high."], "caution": "The crystal's structure or ground state is in some doubt; see the notes after the results.", "values": {"filled_shells": {"Sc 3d": {"electrons_per_atom": 1.8, "centre_eV": -1.69, "lower_mark_eV": -4.6, "upper_mark_eV": -0.2}, "Ru 4d": {"electrons_per_atom": 7.6, "centre_eV": -2.23, "lower_mark_eV": -4.0, "upper_mark_eV": -0.7}, "Al 3p": {"electrons_per_atom": 2.4, "centre_eV": -3.17, "lower_mark_eV": -6.9, "upper_mark_eV": -0.6}}, "states_at_the_fermi_level_per_eV_per_atom": 0.64, "mean_states_per_eV_per_atom_in_ranges_from_the_fermi_level": {"−1.5 to 0 eV": 0.61, "−0.3 to 0 eV": 0.67, "0 to 0.3 eV": 0.69, "0 to 1.5 eV": 0.71}, "shares_at_the_fermi_level_percent": {"Sc 3d": 45, "Ru 4d": 24, "Al 3p": 22, "the rest": 9}, "states_at_the_fermi_level_per_eV_per_atom_of_its_element": {"Sc 3d": 0.86, "Ru 4d": 0.92, "Al 3p": 0.28}}, "structure": {"cell": {"a": 5.277, "c": 12.775}, "sites": [["Sc", "6c", 0, 0, 0.3722], ["Ru", "3a", 0, 0, 0], ["Al", "9d", 0.5, 0, 0.5]], "relaxed_in": "r²SCAN", "starting_structure": "a calculated one from the Alexandria database"}, "ground_state": {"method": "r²SCAN", "program": "our DFT code", "energy_above_hull_meV_per_atom": 35, "magnetic_order": "none"}, "notes_on_the_results": {"notes": ["Within 1.5 eV of the Fermi level the density of states, per eV and atom and averaged over about 0.1 eV, is highest (0.88) at +0.35 eV. Within 1.5 eV of the Fermi level it is lowest (0.39) at −1.25 eV.", "The remaining notes are on the crystal's structure and ground state.", "The crystal lies 35 meV per atom above another structure of this formula, one from the Materials Project in space group P6_3/mmc."]}, "run_times": {"this_property": ["Our DFT code, r²SCAN single point with density of states (6 atoms, 8×8×8 k-mesh, 15×15×15 k-mesh for the density of states): 8 s on 16 vCPUs (Intel Xeon)."]}}